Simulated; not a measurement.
{"what": "The passage of one Cu atom through graphene with a 21.8° tilt boundary of pentagons and heptagons.", "series": ["Metals through graphene with a 21.8° tilt boundary of pentagons and heptagons (the metal changes)", "Cu through openings in graphene (the opening changes)"], "method": "Plane-wave PAW DFT in our DFT code, with a smooth cutoff about 450 eV, Gaussian smearing of 0.05 eV, a dipole correction and a search for lower electronic states at each minimum and top. Structures, and every value that names no other method, are from r²SCAN+rVV10 on a shifted 2×2 k-mesh, at its own lattice constant. The values of HSE06+rVV10, rev-vdW-DF2, RPBE are single points at those structures, and not their own minima or saddles. HSE06's rVV10 has our DFT code's own fitted damping. RPBE has no dispersion. Each value under energies includes the change that r²SCAN+rVV10 gave on a shifted 4×4 k-mesh. The periodic cell is neutral, with one guest, and the sheet free-standing, with no substrate, metal film or field. Energies are static, with no zero-point or thermal terms, and with collinear spin and no spin–orbit coupling.", "search": "The learned potential PET-MAD-S 1.6 proposed the structures: it dropped the atom on up to ten spots of each face (or of one, where they're alike) and put it at 16 random places in the sheet, all within 2.3 Å of the defect's middle, and relaxed 10 ways through, of which 1 had its minima relaxed in DFT. The minima and tops given here were then relaxed in r²SCAN+rVV10, with every atom free and the cell fixed, the tops by a climbing elastic band. The atom was also dropped into the widest channel in r²SCAN+rVV10 itself. The path is the lowest over all those hops, which may be joined through copies by symmetry. Hops that looked far lower than the highest weren't climbed. No path was tried on which the atom stays behind in place of one of the sheet's, so a lower route may exist. The landings and the path were chosen on the coarser k-mesh. In choosing the deepest minimum, one more within 0.15 eV of the lowest was also compared on the finer one.", "lab_check": "The barriers are unchecked, as we found no measured one for a metal's passage through a known opening. Against related measurements, mostly on supported sheets or bulk crystals, r²SCAN+rVV10 missed two of our marks. Taking a top under the free atom's energy plus 0.3 eV as passable, it gave 4 of 5 reported outcomes (3 of them inferred with DFT's help), but not the only one that was blocked, Au at bilayer silica. For K on graphene it gave a binding 46% (0.46 eV) stronger, and a height just over 7% lower, than those on graphite, against marks of 25% and 7%. It met our marks on 6 bond lengths in graphene's holes (1.2% off on average; 4 are EXAFS fits of N-doped carbon powders) and on adatoms' sites and magnetism (5 of 6 right, but not Co's site).", "known_errors": "The search can miss a lower path or minimum. A second one, with other random starts and twice the effort, moved 5 of 58 random cases' barriers by over 0.1 eV: one down by 0.4 eV (53%), and four up by 8 to 14%. Another learned potential led DFT to a barrier over 0.1 eV lower in 2 of 27 (by 4 to 5%), and to such a deeper minimum in 1 of 28 (by 7% of its binding). Cells about twice as large moved 10 barriers by 0.05 eV on average (1.5% of their mean, but 45% of the smallest), and their binding energies by up to 7%, though the cases that depend most on the k-mesh weren't among them. In 4 cases VASP, on the same structures, differed by up to 0.02 eV in the barrier (at most 8%) and up to 0.13 eV in the binding energy (29% of that one).", "definitions": "A minimum counts if the guest has pulled none of the sheet's atoms from its place and lies within 3.1 Å of the defect's axis, or else only where no other was found. A landing is the lowest such one that an atom dropped from that side relaxed into, which can lie within the sheet, or at which the proposed paths stopped at over 0.5 Å from the middle on that side, if the way from there has the same top. A barrier is the path's top over that landing, so it leaves out the energy to get away again afterwards. The binding energy is the free atom's and the empty sheet's, less that of the deepest minimum that counts, which needn't lie on the path. A height is over the sheet's middle plane, as that lies about the atom. The solid metal is fcc Cu.", "empty_sheet": {"cell": "C96", "unstrained_lattice_constant_A": 2.455, "faces_are_alike": true, "widest_straight_channel_radius_to_the_nuclei_A": 1.54, "buckling_A": 0.11, "cell_moment_muB": {"r²SCAN+rVV10": 0.0, "HSE06+rVV10": 0.0, "rev-vdW-DF2": 0.0, "RPBE": 0.0}, "work_function_of_the_upper_face_eV": 4.41, "about": "The cell holds two opposed boundaries, 9.7 Å apart, and its sides were relaxed before the guest came."}, "free_atom_moment_muB": {"r²SCAN+rVV10": 1.0, "HSE06+rVV10": 1.0, "rev-vdW-DF2": 1.0, "RPBE": 1.0}, "energies": {"barrier_from_above_eV": {"r²SCAN+rVV10": 5.04, "HSE06+rVV10": 5.72, "rev-vdW-DF2": 5.19, "RPBE": 5.16}, "binding_energy_eV": {"r²SCAN+rVV10": 0.84, "HSE06+rVV10": 0.54, "rev-vdW-DF2": 0.66, "RPBE": 0.22}, "top_over_the_free_atom_eV": {"r²SCAN+rVV10": 4.21, "HSE06+rVV10": 5.18, "rev-vdW-DF2": 4.53, "RPBE": 4.94}, "deepest_minimum_over_the_solid_metal_eV": {"r²SCAN+rVV10": 3.3}, "top_over_the_solid_metal_eV": {"r²SCAN+rVV10": 8.34}, "deepest_minimum_over_an_adatom_on_the_perfect_sheet_eV": {"r²SCAN+rVV10": -0.21, "HSE06+rVV10": -0.29, "rev-vdW-DF2": -0.28, "RPBE": -0.32}, "top_over_an_adatom_on_the_perfect_sheet_eV": {"r²SCAN+rVV10": 4.83, "HSE06+rVV10": 5.43, "rev-vdW-DF2": 4.91, "RPBE": 4.84}}, "agreement": {"barrier_from_above": "The 4 functionals span 0.68 eV (13% of r²SCAN+rVV10's value), and agree on the sign.", "binding_energy": "The 4 functionals span 0.62 eV (74% of r²SCAN+rVV10's value), and agree on the sign.", "top_over_the_free_atom": "The 4 functionals span 0.97 eV (23% of r²SCAN+rVV10's value), and agree on the sign."}, "rates": {"about": "log₁₀ of the passages a second of an atom at the upper landing, by Arrhenius's law with an assumed, and not calculated, attempt frequency of 10¹³ per second. It leaves out getting away on the far side, and the atom's leaving by easier ways.", "at_100_C": {"r²SCAN+rVV10": -55.1, "HSE06+rVV10": -64.3, "rev-vdW-DF2": -57.1, "RPBE": -56.7, "spread_in_decades": 9.2}, "at_400_C": {"r²SCAN+rVV10": -24.7, "HSE06+rVV10": -29.8, "rev-vdW-DF2": -25.9, "RPBE": -25.6, "spread_in_decades": 5.1}}, "landing_from_above": {"height_A": 2.06, "nearest_neighbours_A": {"C": [2.09, 2.1]}, "guest_hirshfeld_moment_muB": 0.56, "guest_bader_charge_e": 0.24, "largest_move_of_a_sheet_atom_A": 0.32, "cell_moment_muB": {"r²SCAN+rVV10": 1.0, "HSE06+rVV10": 1.0, "rev-vdW-DF2": 0.95, "RPBE": 0.96}, "work_function_of_the_upper_face_eV": 4.26}, "top_of_the_path": {"height_A": -0.17, "nearest_neighbours_A": {"C": [1.68, 1.74, 1.92, 2.0, 2.0, 2.11, 2.2]}, "guest_hirshfeld_moment_muB": 0.0, "guest_bader_charge_e": 0.76, "sheet_bonds_opened": ["C–C from 1.49 to 2.63 Å"], "largest_move_of_a_sheet_atom_A": 1.51, "cell_moment_muB": {"r²SCAN+rVV10": 0.0, "HSE06+rVV10": 0.0, "rev-vdW-DF2": 0.0, "RPBE": 0.0}, "work_function_of_the_upper_face_eV": 4.27, "energy_of_bending_the_sheet_alone_eV": 6.01}, "path": {"about": "From above to below, in r²SCAN+rVV10, without the finer mesh. Energies count from the landing from above, and the images' include the smearing's entropy.", "steps": [{"minimum_eV": 0.0, "height_A": 2.06, "nearest_neighbours_A": {"C": [2.09, 2.1]}}, {"hop": "not climbed, as it looked far lower than the highest"}, {"minimum_eV": 0.02, "height_A": 2.1, "nearest_neighbours_A": {"C": [1.99]}}, {"hop": "climbed", "top_eV": 5.01, "images_height_A": [2.1, 2.05, 1.8, 1.48, 1.24, -0.17, -1.75, -1.87, -2.1], "images_eV": [0.02, 0.02, 0.26, 0.43, 1.49, 5.01, 0.55, 0.17, 0.02], "images_cell_moment_muB": [1.0, 1.0, 0.9, 0.4, 0.0, 0.0, 1.0, 1.0, 1.0]}, {"minimum_eV": 0.02, "height_A": -2.1, "nearest_neighbours_A": {"C": [1.99]}}, {"hop": "not climbed, as it looked far lower than the highest"}, {"minimum_eV": 0.0, "height_A": -2.06, "nearest_neighbours_A": {"C": [2.09, 2.1]}}], "crosses_this_far_from_the_axis_A": 0.4}, "structures": {"about": "Cartesian positions in Å, from r²SCAN+rVV10, of the guest and of 24 of the sheet's atoms about its way.", "cell": [[13.051, 0.0, 0.0], [0.0, 19.346, 0.0], [0.0, 0.0, 14.0]], "empty": ["C -2.78 1.10 0.05", "C -1.43 0.72 0.05", "C 0.95 1.38 0.04", "C -0.44 1.71 0.04", "C 1.84 2.52 0.03", "C 1.38 3.87 0.01", "C -0.92 3.08 0.02", "C 3.74 -1.10 0.05", "C 3.26 2.38 0.04", "C 3.26 -2.38 0.04", "C -2.31 -3.41 0.02", "C 2.89 0.00 0.06", "C 1.50 0.00 0.05", "C 3.74 1.10 0.05", "C 1.84 -2.52 0.03", "C -0.44 -1.71 0.04", "C 0.95 -1.38 0.04", "C -0.92 -3.08 0.02", "C 0.00 -4.16 0.01", "C 1.38 -3.87 0.01", "C -1.43 -0.72 0.05", "C -3.64 0.00 0.06", "C -2.78 -1.10 0.05", "C -3.27 -2.38 0.04"], "landing_from_above": ["Cu -1.29 0.00 2.32", "C -2.79 1.11 0.30", "C -1.43 0.73 0.36", "C 0.95 1.39 0.14", "C -0.44 1.73 0.18", "C 1.84 2.52 0.08", "C 1.38 3.87 0.02", "C -0.92 3.09 0.10", "C 3.74 -1.11 0.16", "C 3.26 2.38 0.09", "C 3.26 -2.38 0.10", "C -2.31 -3.41 0.11", "C 2.89 0.00 0.18", "C 1.50 0.00 0.17", "C 3.74 1.11 0.15", "C 1.84 -2.52 0.09", "C -0.44 -1.73 0.19", "C 0.95 -1.39 0.14", "C -0.92 -3.09 0.11", "C 0.00 -4.16 0.03", "C 1.38 -3.87 0.04", "C -1.43 -0.73 0.37", "C -3.64 0.00 0.28", "C -2.79 -1.11 0.31", "C -3.27 -2.38 0.18"], "top_of_the_path": ["Cu 0.29 -0.23 -1.03", "C -2.78 1.10 -0.59", "C -1.44 0.76 -0.85", "C 1.08 1.74 -1.01", "C -0.42 1.85 -0.82", "C 1.95 2.76 -0.61", "C 1.44 4.01 -0.24", "C -0.89 3.16 -0.44", "C 3.73 -1.08 -0.85", "C 3.35 2.49 -0.53", "C 3.23 -2.40 -0.71", "C -2.41 -3.50 -0.23", "C 3.02 0.16 -1.07", "C 1.76 0.54 -1.34", "C 3.86 1.22 -0.73", "C 1.83 -2.73 -0.78", "C -0.58 -2.02 -0.87", "C 0.79 -1.90 -1.11", "C -1.03 -3.28 -0.46", "C -0.05 -4.29 -0.28", "C 1.35 -4.02 -0.39", "C -1.52 -0.85 -0.87", "C -3.64 -0.01 -0.49", "C -2.84 -1.15 -0.59", "C -3.32 -2.42 -0.33"]}, "run_times": ["relaxation with r²SCAN+rVV10 in our DFT code (2 atoms): 4 s on 8 vCPUs (AMD EPYC).", "starting structures, relaxed by the learned potential PET-MAD-S 1.6 (96 atoms): 95 s on 4 vCPUs (AMD EPYC).", "relaxation with r²SCAN+rVV10 in our DFT code (96 atoms): 37 s on 16 vCPUs (AMD EPYC).", "r²SCAN+rVV10 relaxations in our DFT code, with searches for lower electronic states, 5 runs (96 to 97 atoms): 43 to 207 s each on 16 vCPUs (AMD EPYC).", "a search for resting places and paths, by the learned potential PET-MAD-S 1.6 (97 atoms): 903 s on 8 vCPUs (AMD EPYC).", "r²SCAN+rVV10 climbing elastic band in our DFT code, with a search for lower electronic states at its top (97 atoms): 1,360 s on 16 vCPUs (AMD EPYC).", "single points in our DFT code, with searches for lower electronic states, by r²SCAN+rVV10, rev-vdW-DF2, RPBE, 5 runs (1 to 97 atoms): 31 to 442 s each on 16 vCPUs (AMD EPYC).", "HSE06+rVV10 single point in our DFT code, started from r²SCAN+rVV10's, with searches for lower electronic states, 4 runs (1 to 97 atoms): 22 to 41 s each on one H200.", "single points in our DFT code, with searches for lower electronic states, by r²SCAN+rVV10 (96 atoms): 125 s on 16 vCPUs (AMD EPYC).", "r²SCAN+rVV10 relaxation of the solid metal in our DFT code (1 atoms): 8 s on 8 vCPUs (AMD EPYC)."]}